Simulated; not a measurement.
{"property": "binding of a point defect to a dislocation", "host": "GaAs", "host_structure": "zinc-blende", "dislocation": "perfect 60° dislocation", "burgers_vector": "1/2⟨110⟩, 4.01 Å long", "line": "⟨110⟩", "glide_plane": "{111}", "core": "As core", "form": "glide set, with a 5/7 ring and a single period (rings as seen along the line)", "defect": "Sn in place of Ga", "series": ["Substitutes for Ga, and its vacancy, at the perfect 60° dislocation (As core) in GaAs, by defect", "Sn in place of Ga at the dislocations of GaAs, by dislocation"], "definition": "The defect's energy in the perfect crystal less that at its best place found at the core, each over the same cell without it, so that a positive value means attraction. The defect is defined by the atoms added and removed, and may take any shape. The main value has the Fermi level at the middle of each method's own gap, and on each side the charge that HSE06 makes stable there, among those found. The cores' own bands keep their filling.", "cell": "A periodic cell of 576 atoms, 16.0 Å long along the line, has two straight dislocations of opposite sign. Each lies 20 Å from the nearest other, and the cell was strained to cancel its mean stress, except along the line. They were begun undissociated, and the cell is too small for widely split partials. The two cores are chemically unlike, and can carry opposite charges, which shifts each one's electrostatic potential. One dislocation takes the defect.", "method": "Plane-wave PAW DFT in our DFT code, at 0 K, with no vibrations or spin–orbit coupling. Every run has a cutoff of 330 eV (the middle of its fade, and below the program's default for many elements), with our DFT code's larger frozen core for As, and Gaussian smearing of 0.01 eV. r²SCAN relaxed the structures, at its own lattice. The values in HSE06 and a dielectric-dependent r²SCAN hybrid (8.6% exact exchange, which is 1/ε∞ in r²SCAN) are single points on those. Each supercell's energy follows our DFT code's search for lower electronic states, magnetic ones included. The reference is a perfect supercell of 576 atoms with the same length along the line. Forces are under 0.02 eV/Å, at the k-point (¼, ¼, ¼). Charged cells have Kumagai and Oba's correction, with r²SCAN's static permittivity (a mean of 13.7), and the two cells are aligned by the potential at the atoms farthest from the cores. A charge counts only where our own test finds its carriers bound to the defect, and not spread through the cell or along a core. A carrier that only a hybrid's own relaxation would trap is missed.", "search": "At the core the learned potential PET-MAD made 55 relaxations, from unlike sites and from random leaps. At each charge of the main search another learned potential relaxed 34 starts. DFT relaxed 19 structures: the lowest of those and some sites picked for their strain or bonding, and at other charges its own lowest and some with a bond opened. The perfect crystal was searched likewise, with 6 in DFT.", "known_errors": "This kind of calculation missed its small check against measurements. In Si, r²SCAN binds neutral O 44% and neutral B 90% more strongly than measured, and neutral Au 53% more weakly, though measurements average over sites. A weaker check of sites, mostly against images of nitride alloys, passed with 9 of 10: in eight cases in GaN, AlN and diamond (four from one experiment) r²SCAN puts the solute on the observed side of the core, as its size alone would, and in GaN it picks the dislocation that gathers more Al, but not the one that gathers more Mg. Binding energies in other hosts, and the charge levels, are unchecked. In 15 repeats, a cell with 1.8 times the atoms changed r²SCAN's binding by 0.025 eV (3%) on average, and by up to 0.08 eV (20%) for a charged dopant in GaAs. In 5, a longer line changed it by 0.016 eV (1%) on average. In 29 random cases, two searches from different seeds, one twice as wide and neither with exchanges of atoms, gave main values within 0.05 eV in 25. For a vacancy and an interstitial in SiC they differed by 0.6 and 0.7 eV (19 and 66%). In 6 cases the energy at some charge differed by over 0.1 eV, so the other charges and the levels are less sure. On 67 bindings in 14 semiconductors, r²SCAN in VASP differed by 0.024 eV (2%) on average, and at most by 0.18 eV (43%), for Cu in InP. That leaves out five in which VASP ended in another spin state, and those in which it gave no value. In 58 tests of r²SCAN, PBEsol and RPBE on small cells, these settings gave forces within 0.5% of those at 600 eV with the default cores.", "doubts": ["A charged defect's binding here includes the electrostatic potential of a charged line, which depends on the distance to the other core, and in a real crystal on its screening."], "charge": {"at_the_core": 1, "in_the_perfect_crystal": 1}, "binding_energy_eV": {"r²SCAN": 0.29, "HSE06": 0.25, "dielectric-dependent r²SCAN hybrid": 0.28}, "agreement": "All find attraction. They span 0.04 eV, or 15% of their mean size.", "by_charge": {"+1": {"r²SCAN at the core": "4 As at 2.63–2.75 Å, 0.0 μB", "r²SCAN in the perfect crystal": "4 As at 2.60 Å, 0.0 μB", "binding_eV": {"r²SCAN": 0.29, "HSE06": 0.25}}, "0": {"r²SCAN at the core": "4 As at 2.67–2.85 Å, 1.0 μB", "r²SCAN in the perfect crystal": "leaves electrons in a band"}, "−1": {"r²SCAN at the core": "4 As at 2.69–2.87 Å, 0.0 μB, but not stable while the clean core is neutral, so the core itself may hold these carriers", "r²SCAN in the perfect crystal": "3 As + 3 Ga at 2.63–3.19 Å, 0.0 μB, and metastable, as freeing carriers to a band gains 1.26 eV"}, "−3": {"r²SCAN at the core": "leaves electrons in a band", "r²SCAN in the perfect crystal": "not calculated"}}, "charge_levels": {"about": "Transitions between the charges that count, in eV above the perfect crystal's valence edge, so with no shallow, hydrogen-like ones. HSE06 has only the charges that r²SCAN makes stable in or near its gap, at the core or in the crystal. The core's are given only within the window in which the clean core stays neutral, as judged by the clean array's bands and by opening or forming a bond to trap two carriers, with like trials of one. Here it's narrowed by a deeper trap, which separate runs found by relaxing a guest's charged form without the guest.", "r²SCAN": {"crystal's_gap": 0.96, "in_the_perfect_crystal": "none found", "window": [0.16, 0.72], "at_the_core": "none found", "binding_eV_with_the_Fermi_level_at_the_window's_ends": [0.29, 0.29]}, "HSE06": {"crystal's_gap": 1.36, "in_the_perfect_crystal": "none found", "window": [0.39, 1.08], "at_the_core": {"+1/0": 1.03}, "binding_eV_with_the_Fermi_level_at_the_window's_ends": [0.25, 0.3]}}, "by_place": {"about": "r²SCAN's binding at each unlike place that it relaxed, with the charge +1 there and in the perfect crystal.", "columns": ["x from the core's middle (Å)", "y", "the clean site's volume (% over the crystal's)", "nearest atoms", "binding (eV)"], "rows": [[0.7, 3.7, 10.9, "4 As at 2.63–2.75 Å", 0.29], [2.6, 0.6, 0.4, "4 As at 2.56–2.71 Å", 0.28], [-3.0, 3.9, 4.9, "4 As at 2.62–2.69 Å", 0.19], [1.1, -2.7, -6.3, "4 As at 2.55–2.60 Å", 0.17], [-2.4, 0.6, -1.8, "5 As at 2.60–3.24 Å", 0.16], [-8.6, 10.6, 0.2, "4 As at 2.60–2.61 Å", 0.04, "between the dislocations"]]}, "structures_in_r²SCAN": {"about": "Of the main states. Atoms are given in Å from the guest, with z along the line, and at the core y normal to {111}. The crystal's nearest neighbours are 2.45 Å apart. A Löwdin charge depends on its basis, and suits only a comparison of the two places.", "clean_core": {"period_ang": 4.01, "in_8.02_ang_of_line": {"rings_of_3_4_5_or_7_atoms": {"5": 2, "7": 6}, "atoms_without_their_four_usual_neighbours": {"As bonded to 1 As and 2 Ga": 2, "As bonded to 1 As and 3 Ga": 2}}, "shortest_and_longest_bonds_ang": {"Ga–As": [2.38, 2.63], "As–As": [2.46, 2.46]}, "least_and_greatest_bond_angle_deg": [83, 137]}, "at_the_core": {"ang_from_the_core's_middle": 3.8, "side": "away from the extra half-plane (stretched)", "clean_site's_Voronoi_volume_percent_over_the_crystal's": 10.9, "clean_site's_neighbours": {"As": 4}, "electron's_potential_energy_at_the_clean_site_over_the_far_atoms'_eV": -0.2, "nearest_atoms": "4 As at 2.63–2.75 Å", "ang_off_its_site": 0.05, "host_atoms_that_moved_over_0.3_bonds": 0, "Lowdin_charge_e": 0.49, "moment_added_to_the_cell_muB": 0.0, "charge_correction_eV": 0.05, "atoms": ["Sn 0.00 0.00 0.00", "As 1.41 -0.75 -2.09", "As 1.41 -0.75 2.15", "As -0.01 2.70 -0.03", "As -2.65 -0.70 -0.13", "Ga 0.01 0.05 4.05", "Ga 0.00 0.05 -4.07", "As -0.19 -4.04 -0.88", "Ga 3.72 0.24 -1.86", "Ga 1.84 -3.24 -1.86", "Ga -3.72 0.22 1.91", "Ga -1.21 3.50 2.00", "Ga -1.21 3.50 -2.09", "Ga 2.37 3.54 0.06", "Ga 3.72 0.24 2.16", "Ga -3.72 0.23 -2.19", "Ga 1.85 -3.25 2.18"]}, "in_the_perfect_crystal": {"nearest_atoms": "4 As at 2.60 Å", "ang_off_its_site": 0.0, "host_atoms_that_moved_over_0.3_bonds": 0, "Lowdin_charge_e": 0.5, "moment_added_to_the_cell_muB": 0.0, "charge_correction_eV": 0.05, "atoms": ["Sn 0.00 0.00 0.00", "As 1.23 -0.87 -2.12", "As 1.23 -0.87 2.12", "As -2.45 -0.87 0.00", "As 0.00 2.60 0.00", "Ga -0.02 0.02 -4.06", "Ga -0.02 0.02 4.06", "Ga -1.18 3.31 -2.05", "Ga -3.51 0.01 -2.05", "Ga -3.51 0.01 2.05", "Ga -1.18 3.31 2.05", "Ga 3.53 0.01 -2.01", "Ga 1.16 -3.34 2.01", "Ga 3.53 0.01 2.01", "Ga 1.16 -3.34 -2.01", "Ga -2.33 -3.34 0.00", "Ga 2.37 3.31 0.00"]}}, "run_times": ["r²SCAN relaxation of the host alone in the dipole's cell, with a search for lower electronic states, in our DFT code (576 atoms): 45 s on one H200.", "a search of a defect's sites and shapes, with the learned potential PET-MAD, 2 runs (576 atoms): 151 to 170 s each on 16 vCPUs (AMD EPYC, Intel Xeon).", "r²SCAN relaxation of the defect in the dipole's cell, with a search for lower electronic states, in our DFT code, 19 runs (576 atoms): 48 to 137 s each on one H100.", "relaxations with a learned potential, and not DFT, 7 runs (576 atoms): 4 to 8 s each on one shared H100.", "HSE06 single point of the defect in the dipole's cell, with a search for lower electronic states, in our DFT code, 3 runs (576 atoms): 101 to 180 s each on one H100.", "HSE06 single point of the host alone in the dipole's cell, with a search for lower electronic states, in our DFT code (576 atoms): 92 s on one H200.", "r²SCAN relaxation of carriers that the clean core traps, in the dipole's cell, with a search for lower electronic states, in our DFT code (576 atoms): 54 s on one H200.", "r²SCAN relaxation of carriers that the clean core traps, in the dipole's cell, with a search for lower electronic states, in our DFT code, 7 runs (576 atoms): 51 to 119 s each on one H100.", "dielectric-dependent r²SCAN hybrid single point of the defect in the dipole's cell, with a search for lower electronic states, in our DFT code (576 atoms): 124 s on one H100.", "dielectric-dependent r²SCAN hybrid single point of the host alone in the dipole's cell, with a search for lower electronic states, in our DFT code (576 atoms): 111 s on one H200.", "r²SCAN relaxation of the host alone in the perfect supercell, with a search for lower electronic states, in our DFT code (576 atoms): 41 s on one H100.", "r²SCAN relaxation of the defect in the perfect supercell, with a search for lower electronic states, in our DFT code, 6 runs (576 atoms): 46 to 147 s each on one H100.", "HSE06 single point of the defect in the perfect supercell, with a search for lower electronic states, in our DFT code (576 atoms): 109 s on one H100.", "HSE06 single point of the host alone in the perfect supercell, with a search for lower electronic states, in our DFT code (576 atoms): 87 s on one H200.", "dielectric-dependent r²SCAN hybrid single point of the defect in the perfect supercell, with a search for lower electronic states, in our DFT code (576 atoms): 125 s on one H100.", "dielectric-dependent r²SCAN hybrid single point of the host alone in the perfect supercell, with a search for lower electronic states, in our DFT code (576 atoms): 114 s on one H200."]}